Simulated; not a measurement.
{"capacitor": "A film of wurtzite Al₀.₆₇Sc₀.₃₃N (0001), 8 cation planes thick, at the polar bulk's lattice, between Pt(111) electrodes, with Si in place of all the outermost cations at the top face", "model": "It's a periodic stack at 0 K, which starts as one domain with abrupt, coherent interfaces, though the search may move their outermost anions. One slab of the electrode joins the film's top to the next image's bottom, which shorts the capacitor. The cell's area is 27.6 Å², each plane has 3 of the film's cations, and the electrodes are strained onto it. The alloy is one ordered arrangement, with the same composition in every layer, and its rarer cations in zigzag chains of neighbours across the film, so its gap can differ from a random alloy's. Unless a change is named, the film starts stoichiometric, in whole bilayers. Polarisation is counted from the flat, layered form's, so it points to the metal-polar face.", "method": "Plane-wave PAW DFT in VASP 6.6.1 at 520 eV, with 6 irreducible k-points, Gaussian smearing of 0.15 eV and no spin. For each face the learned potential PET-MAD proposed structures, from a basin-hopping search of the registry and the outermost atoms' places, at one orientation of the electrode. Where it found several low ones, they were ranked by three DFT steps each, in a film of 6 cation planes whose middle was held as in the bulk. The whole stack's atoms and its third cell vector were then relaxed in r²SCAN+rVV10, with PET-MAD proposing the steps. Every other method is a single point on that structure. A barrier is the distance from the Fermi level to the film's band edge, extrapolated to its outermost cations along the straight line of the electrostatic potential at its middle's atoms, whose slope is the field. In a polar (001) fluorite that line is fitted with a tail from each face, which falls to 31% a plane, so its field is the one that the middle would have without the faces' distortions. r²SCAN+rVV10's edges are those of a crystal that repeats the film's middle, on a Γ-centred mesh and without spin–orbit coupling. Each other method's edges are those, moved by its difference from r²SCAN+rVV10 in the bulk. r²SCAN+rVV10, PBEsol, LDA and RPBE, whose gaps are too small, are each self-consistent in the whole stack, as is TASK, whose gap is wider. The values with HSE06's edges keep r²SCAN+rVV10's potential and Fermi level in the stack. The polarisation is the Berry phase of the crystal that repeats the middle, and the displacement field adds the electrons' response to the film's field, by PBEsol's optical permittivity. A layer's offset is null where it lacks a fifth or more of the bulk's anions. A contact is a pair within 1.2 times the sum of its covalent radii, and isn't a bond where anions lie between two metals.", "known_errors": "These ideal interfaces miss our marks against measured ones, which are rough, oxidised and full of defects. Our 52 barriers with HSE06's edges are a mean of 0.6 eV (28%) off, counting three that we couldn't calculate as wholly wrong, and their changes between electrodes 0.47 eV (94%), with 71% of signs right. In GaN the Fermi level always came out too near the valence band, by up to 1.2 eV. In our own tests, HSE06 in the whole stack differed from its edges alone by a mean of 0.15 eV, and by up to 0.7 (25%). An electrode twice as thick moved two stacks' barriers by up to 0.07 eV (3%), and Quantum ESPRESSO matched VASP's PBEsol barriers to a mean of 0.01 eV (under 1%). The barriers' changes on switching also miss our mark. Eight are a mean of 0.7 eV (130%) from measured ones, which is worse than guessing no change. SrRuO₃'s screening length on BaTiO₃ is 2.1 and 3.4 times two measured ones. An electrode twice as thick moved two stacks' changes by 0.05 eV (14 and 10%). The four built-in voltages that we checked against measurements were a mean of 1.3 V (about 190%) off, and two had the wrong sign. These energies have no measured values to be checked against. Faces of nearly the same energy can have very different barriers, and the search can miss a lower one. Between HfO₂, Hf₀.₅Zr₀.₅O₂ and ZrO₂ on one electrode, beyond the usual shift between those films, 30% of the barriers differed by over 0.25 eV (14% of their mean), and the worst by 2.5 eV, which can reverse the change on switching. So such a difference may come from the face that was found, and not from the film or electrode.", "the_film's_bulk": {"lattice": "stress-free", "atoms_in_its_cell": 12, "that_cell's_r²SCAN+rVV10_edges_A": [5.636, 5.657, 4.96], "angles_deg": [90.0, 90.0, 119.9], "gaps_eV": {"r²SCAN+rVV10": 3.28, "PBEsol": 2.8, "LDA": 2.75, "RPBE": 2.94, "TASK": 3.93, "HSE06": 4.2}, "the_polar_phase's_r²SCAN+rVV10_polarisation_across_the_film_uC_per_cm2": 106.3, "its_PBEsol_optical_permittivity": 5.7}, "the_electrodes": {"crystal": "fcc Pt", "face": "Pt(111)", "r²SCAN+rVV10_bulk_a_b_c_A": [3.935, 3.935, 3.935], "principal_strains_to_fit_the_film_percent": [1.8, 1.3], "atomic_planes": 5, "atoms_in_its_first_plane": {"Pt": 4}}, "on_switching": {"about": "Each polarity has its own lowest interfaces, so these include any change in their bonding or registry, which a real electrode may not follow. The effective screening length is ε₀ times the barrier's change over the displacement field's, and is negative where that bonding outweighs the imperfect screening.", "the_bottom_electrode": {"electron_barrier_with_the_polarisation_pointing_away_less_towards_it_eV": {"the_methods_agree_in_sign": "yes", "r²SCAN+rVV10_with_spin": -0.4}}, "the_top_electrode": {"electron_barrier_with_the_polarisation_pointing_away_less_towards_it_eV": {"the_methods_agree_in_sign": "yes"}}, "built-in_voltage_as_the_top's_electron_barrier_less_the_bottom's_interpolated_to_no_displacement_field_V": {"the_methods_agree_in_sign": "yes"}, "mean_of_the_two_electron_barriers_upwards_less_downwards_eV": {"r²SCAN+rVV10": 0.15, "PBEsol": 0.14, "LDA": 0.15, "RPBE": 0.13, "TASK": 0.13, "the_methods_agree_in_sign": "yes"}, "energy_polarised_upwards_less_downwards_J_per_m2": {"r²SCAN+rVV10": 0.56, "PBEsol": 0.55, "LDA": 0.54, "RPBE": 0.71, "the_methods_agree_in_sign": "yes", "PBEsol_on_a_finer_k-mesh": 0.55, "r²SCAN+rVV10_with_spin": 0.57}, "r²SCAN+rVV10_voltage_on_the_top_electrode_that_would_make_both_equally_stable_to_first_order_V": -0.26}, "what_the_change_does": {"about": "These are against the same capacitor with no change. The changed face was searched afresh, so they include any change in its reconstruction or registry, which can outweigh a small change's own effect.", "without_the_change": "It stays polar, with 102% of the bulk's polarisation across its middle.", "polarised_upwards": {"outcome": "It stays polar, with 102% of the bulk's polarisation across its middle.", "shift_of_the_top's_electron_barrier_eV": {"the_methods_agree_in_sign": "yes"}}, "polarised_downwards": {"outcome": "It stays polar, with 101% of the bulk's polarisation across its middle.", "shift_of_the_top's_electron_barrier_eV": {"r²SCAN+rVV10": -0.12, "PBEsol": -0.12, "LDA": -0.13, "RPBE": -0.11, "TASK": -0.12, "the_methods_agree_in_sign": "yes"}}}, "polarised_upwards": {"outcome": "It stays polar, with 102% of the bulk's polarisation across its middle.", "between_the_outermost_cation_planes_A": 17.71, "barriers_at_the_bottom_and_top_eV": {"HSE06's edges on r²SCAN+rVV10's line-up": {"for_electrons": [2.05, 2.78], "for_holes": [2.1, 1.36]}, "r²SCAN+rVV10": {"for_electrons": [1.71, 2.45], "for_holes": [1.52, 0.79]}, "PBEsol": {"for_electrons": [1.4, 2.09], "for_holes": [1.34, 0.65]}, "LDA": {"for_electrons": [1.37, 2.04], "for_holes": [1.32, 0.66]}, "RPBE": {"for_electrons": [1.51, 2.19], "for_holes": [1.38, 0.7]}, "TASK": {"for_electrons": [2.19, 2.94], "for_holes": [1.69, 0.94]}, "PBEsol_on_a_finer_k-mesh": {"for_electrons": [1.4, 2.09], "for_holes": [1.35, 0.66]}}, "r²SCAN+rVV10_in_the_middle": {"upward_polarisation_of_its_structure_at_no_field_uC_per_cm2": 108.1, "upward_displacement_field_uC_per_cm2": 110.2, "strain_across_the_film_percent": 0.0}, "r²SCAN+rVV10_cation_planes_from_the_bottom": {"height_A": [0.0, 2.51, 5.01, 7.5, 9.97, 12.44, 14.97, 17.71], "cations'_offset_above_their_layer's_anions_A": [0.44, 0.52, 0.52, 0.52, 0.51, 0.51, 0.55, 0.82], "that_offset_in_the_bulk_A": [0.5, 0.5, 0.5, 0.5, 0.5, 0.5, 0.5, 0.5], "states_at_the_Fermi_level_per_eV_and_cation": [0.022, 0.0037, 0.0004, 9.1e-05, 9.2e-05, 0.00054, 0.0042, 0.031], "cations'_mean_Bader_charge_e": [2.23, 2.23, 2.23, 2.23, 2.22, 2.23, 2.24, 2.55]}, "r²SCAN+rVV10_interfaces": {"bottom": {"outermost_cations_to_the_electrode's_first_plane_A": 2.58, "that_plane's_buckling_A": 0.41, "outermost_non-metals'_heights_beyond_those_cations_A": {"N": [0.32, 0.5, 0.51]}, "contacts_from_the_film_to_the_electrode": [{"pair": "N–Pt", "per_nm2": 10.9, "shortest_and_mean_A": [2.09, 2.12]}, {"pair": "Sc–Pt", "per_nm2": 14.5, "shortest_and_mean_A": [2.68, 3.32]}, {"pair": "Al–Pt", "per_nm2": 21.7, "shortest_and_mean_A": [3.02, 3.05]}], "Bader_charge_of_the_electrode's_nearer_half_e_per_nm2": 0.67, "outermost_non-metals'_mean_Bader_charges_e": {"N": -1.82}, "search": "PET-MAD relaxed 192 structures, and DFT tried 4. In J/m² over the chosen one they had 0.00, 0.01, 0.24, 0.23 in r²SCAN+rVV10, roughly, and 0.00, 0.07, 0.19, 0.21 on PET-MAD."}, "top": {"outermost_cations_to_the_electrode's_first_plane_A": 1.69, "that_plane's_buckling_A": 1.72, "outermost_non-metals'_heights_beyond_those_cations_A": {"N": [-1.04, -0.88, -0.53]}, "contacts_from_the_film_to_the_electrode": [{"pair": "N–Pt", "per_nm2": 3.6, "shortest_and_mean_A": [2.14, 2.14]}, {"pair": "Si–Pt", "per_nm2": 25.3, "shortest_and_mean_A": [2.26, 2.45]}, {"pair": "Sc–Pt", "per_nm2": 3.6, "shortest_and_mean_A": [3.15, 3.15]}], "the_film_is_reconstructed_here": "Its outermost cations lie up to 1.6 Å from the bulk's sites.", "Bader_charge_of_the_electrode's_nearer_half_e_per_nm2": -9.53, "outermost_non-metals'_mean_Bader_charges_e": {"N": -2.18}, "search": "PET-MAD relaxed 192 structures, and DFT tried 4. In J/m² over the chosen one they had 0.00, 0.31, 0.30, 0.34 in r²SCAN+rVV10, roughly, and 0.00, 0.28, 0.29, 0.31 on PET-MAD."}}, "r²SCAN+rVV10_structure": {"formula": "N24Sc7Al14Si3Pt20", "cell_A": [[5.636, 0.0, 0.0], [-2.818, 4.905, 0.0], [-2.279, 1.965, 31.389]], "atoms_x_y_z_A": "Pt 2.84 3.26 -4.88; Pt 4.14 0.83 -4.86; Pt 1.40 0.92 -4.84; Pt -0.03 3.32 -4.80; Pt 5.60 0.01 -2.85; Pt 1.48 2.59 -2.52; Pt -1.33 2.34 -2.51; Pt 2.63 0.00 -2.44; N 1.78 3.08 -0.51; N -1.04 1.87 -0.50; N 2.13 0.02 -0.32; Sc 5.61 0.02 -0.17; Al 0.03 3.26 0.08; Al 2.85 1.69 0.08; N 0.10 3.15 1.96; N 2.92 1.80 1.96; N 5.51 0.02 2.05; Sc 1.94 0.02 2.46; Al -0.93 1.68 2.54; Al 1.89 3.26 2.54; N -0.99 1.78 4.42; N 1.83 3.16 4.42; N 2.04 0.02 4.61; Sc 5.60 0.02 4.99; Al 0.04 3.24 5.01; Al 2.86 1.70 5.01; N 0.12 3.15 6.89; N 2.93 1.80 6.90; N 5.53 0.02 7.15; Sc 1.99 0.02 7.45; Al -0.93 1.72 7.51; Al 1.89 3.23 7.52; N -1.02 1.83 9.38; N 1.80 3.12 9.40; N 2.06 0.02 9.62; Sc 5.58 0.03 9.85; Al 2.87 1.71 10.03; Al 0.04 3.23 10.04; N 2.95 1.82 11.91; N 0.11 3.13 11.93; N 5.47 0.04 11.96; Sc 1.91 0.03 12.31; Al 1.91 3.29 12.46; Al -0.92 1.67 12.55; N 1.88 3.19 14.33; N 1.99 0.04 14.41; N -0.96 1.77 14.51; Al 0.07 3.34 14.86; Al 2.81 1.67 14.87; Sc 2.82 4.85 15.18; N 0.58 3.75 16.67; N 2.46 1.64 16.83; N -2.00 4.24 17.18; Si -0.39 4.87 17.53; Si 1.01 2.44 17.65; Si 3.50 2.65 17.95; Pt -0.40 0.77 18.20; Pt 1.91 2.95 19.74; Pt 3.05 0.34 19.75; Pt -0.91 2.78 19.91; Pt 1.89 4.47 22.02; Pt -0.97 4.43 22.04; Pt 3.28 1.98 22.06; Pt 0.51 1.97 22.07; Pt 1.92 1.17 24.29; Pt 3.31 3.64 24.31; Pt 4.74 1.18 24.31; Pt 0.50 3.63 24.31"}}, "polarised_downwards": {"outcome": "It stays polar, with 101% of the bulk's polarisation across its middle.", "between_the_outermost_cation_planes_A": 17.77, "barriers_at_the_bottom_and_top_eV": {"HSE06's edges on r²SCAN+rVV10's line-up": {"for_electrons": [2.45, 2.08], "for_holes": [1.64, 2.02]}, "r²SCAN+rVV10": {"for_electrons": [2.12, 1.74], "for_holes": [1.07, 1.44]}, "PBEsol": {"for_electrons": [1.78, 1.43], "for_holes": [0.92, 1.27]}, "LDA": {"for_electrons": [1.73, 1.39], "for_holes": [0.92, 1.26]}, "RPBE": {"for_electrons": [1.89, 1.55], "for_holes": [0.96, 1.29]}, "TASK": {"for_electrons": [2.62, 2.24], "for_holes": [1.21, 1.59]}, "PBEsol_on_a_finer_k-mesh": {"for_electrons": [1.77, 1.43], "for_holes": [0.93, 1.27]}, "r²SCAN+rVV10_with_spin": {"for_electrons": [2.11, 1.74], "for_holes": [1.08, 1.44]}}, "r²SCAN+rVV10_in_the_middle": {"upward_polarisation_of_its_structure_at_no_field_uC_per_cm2": -107.6, "upward_displacement_field_uC_per_cm2": -108.7, "strain_across_the_film_percent": 0.4}, "r²SCAN+rVV10_cation_planes_from_the_bottom": {"height_A": [0.0, 2.54, 5.02, 7.5, 9.99, 12.49, 14.95, 17.77], "cations'_offset_above_their_layer's_anions_A": [-0.56, -0.51, -0.51, -0.51, -0.52, -0.51, -0.47, -0.1], "that_offset_in_the_bulk_A": [-0.5, -0.5, -0.5, -0.5, -0.5, -0.5, -0.5, -0.5], "states_at_the_Fermi_level_per_eV_and_cation": [0.017, 0.0095, 0.00077, 0.00034, 6.2e-05, 0.00019, 0.0028, 0.013], "cations'_mean_Bader_charge_e": [2.18, 2.23, 2.23, 2.22, 2.23, 2.23, 2.24, 2.81]}, "r²SCAN+rVV10_interfaces": {"bottom": {"outermost_cations_to_the_electrode's_first_plane_A": 2.41, "that_plane's_buckling_A": 0.09, "outermost_non-metals'_heights_beyond_those_cations_A": {"N": [-0.62, -0.62, -0.45]}, "contacts_from_the_film_to_the_electrode": [{"pair": "Al–Pt", "per_nm2": 7.2, "shortest_and_mean_A": [2.53, 2.53]}, {"pair": "Sc–Pt", "per_nm2": 14.5, "shortest_and_mean_A": [2.69, 3.13]}], "Bader_charge_of_the_electrode's_nearer_half_e_per_nm2": -5.27, "outermost_non-metals'_mean_Bader_charges_e": {"N": -2.18}, "search": "PET-MAD relaxed 192 structures, and DFT tried 4. In J/m² over the chosen one they had 0.00, 0.02, 0.01, 0.26 in r²SCAN+rVV10, roughly, and 0.00, 0.01, 0.03, 0.30 on PET-MAD."}, "top": {"outermost_cations_to_the_electrode's_first_plane_A": 2.54, "that_plane's_buckling_A": 0.26, "outermost_non-metals'_heights_beyond_those_cations_A": {"N": [-0.25, 0.25, 0.3]}, "contacts_from_the_film_to_the_electrode": [{"pair": "N–Pt", "per_nm2": 7.2, "shortest_and_mean_A": [2.14, 2.21]}, {"pair": "Si–Pt", "per_nm2": 10.9, "shortest_and_mean_A": [2.22, 2.38]}], "the_film_is_reconstructed_here": "Its outermost cations lie up to 1.9 Å from the bulk's sites.", "Bader_charge_of_the_electrode's_nearer_half_e_per_nm2": -2.54, "outermost_non-metals'_mean_Bader_charges_e": {"N": -2.1}, "search": "PET-MAD relaxed 192 structures, and DFT tried 4. In J/m² over the chosen one they had 0.00, 0.28, 0.30, 0.32 in r²SCAN+rVV10, roughly, and 0.00, 0.29, 0.30, 0.33 on PET-MAD."}}, "r²SCAN+rVV10_structure": {"formula": "N24Si3Al14Sc7Pt20", "cell_A": [[5.636, 0.0, 0.0], [-2.818, 4.905, 0.0], [3.038, 1.736, 31.76]], "atoms_x_y_z_A": "Pt -1.67 4.11 -6.97; Pt 1.15 4.07 -6.96; Pt -0.28 1.63 -6.94; Pt 2.56 1.63 -6.90; Pt 1.14 0.82 -4.73; Pt -0.25 3.25 -4.72; Pt 3.98 0.80 -4.69; Pt 2.57 3.27 -4.69; Pt -0.27 4.88 -2.48; Pt 2.57 4.87 -2.40; Pt 3.98 2.44 -2.39; Pt 1.15 2.41 -2.39; Sc 3.64 0.00 -0.02; Al 3.71 3.23 0.01; Al 0.89 1.67 0.01; N -2.73 4.90 0.45; N 2.67 1.77 0.62; N -0.14 3.14 0.62; Al 2.74 1.67 2.50; Al -0.08 3.24 2.50; Sc 2.80 4.90 2.61; N 3.54 0.00 2.96; N 3.78 3.12 3.10; N 0.96 1.78 3.10; Al 3.70 3.22 4.98; Al 0.88 1.68 4.98; Sc 0.80 4.90 5.10; N -2.74 4.90 5.39; N 2.66 1.79 5.60; N -0.16 3.11 5.60; Al 2.74 1.69 7.48; Al -0.08 3.22 7.48; Sc -2.81 4.90 7.55; N 0.73 4.90 7.87; N 3.78 3.13 8.09; N 0.96 1.77 8.09; Al 3.70 3.23 9.97; Al 0.88 1.67 9.97; Sc 0.82 4.90 10.03; N -2.75 4.90 10.42; N 2.67 1.77 10.55; N -0.15 3.13 10.55; Al 2.73 1.67 12.42; Al -0.08 3.24 12.42; Sc 5.61 0.00 12.63; N 3.49 0.00 12.92; N 3.79 3.07 13.04; N 0.98 1.83 13.05; Al 3.64 3.25 14.88; Al 0.85 1.64 14.89; N 0.04 0.00 15.06; Sc 3.65 0.01 15.09; N -0.23 3.04 15.57; N 2.60 1.86 15.63; Si -0.22 3.19 17.27; Si 2.73 1.77 17.36; N 3.07 0.02 17.52; N 1.34 2.67 18.02; N 4.09 2.54 18.07; Si 1.46 4.37 18.68; Pt 4.18 2.50 20.20; Pt 1.35 2.39 20.28; Pt 0.04 0.03 20.32; Pt 2.81 0.01 20.46; Pt -0.05 1.72 22.56; Pt 2.77 1.74 22.58; Pt -1.47 4.13 22.61; Pt 1.37 4.15 22.65"}}, "notes_on_the_results": {"doubts": ["With the film polarised upwards, the top electrode's plane 1, counted from the film, rearranged, with atoms 0.8 Å (rms) from its crystal's sites."]}, "run_times": ["r²SCAN+rVV10 relaxation of the film's bulk crystal in VASP (12 atoms): 1,844 s on 32 vCPUs (AMD EPYC).", "r²SCAN+rVV10, PBEsol, LDA, RPBE, TASK band edges of the film's bulk crystal in VASP (12 atoms): 82 s on 32 vCPUs (Intel Xeon).", "HSE06 band edges of the film's bulk crystal in VASP (12 atoms): 927 s on 32 vCPUs (AMD EPYC).", "r²SCAN+rVV10 Berry phases and PBEsol optical permittivity of the film's bulk crystal in VASP (12 atoms): 672 s on 32 vCPUs (AMD EPYC).", "r²SCAN+rVV10 relaxation of an electrode's bulk crystal in VASP (4 atoms): 309 s on 16 vCPUs (AMD EPYC).", "search for an interface's structure with the learned potential PET-MAD, 4 runs (44 atoms): 181 to 263 s each on 32 vCPUs (AMD EPYC, Intel Xeon).", "first relaxation of a capacitor with the learned potential PET-MAD, 18 runs (56 to 68 atoms): 12 to 23 s each on 8 vCPUs (AMD EPYC, Intel Xeon).", "r²SCAN+rVV10 relaxation of a capacitor in VASP, with steps from PET-MAD, 18 runs (56 to 68 atoms): 516 to 1,292 s each on 32 vCPUs (AMD EPYC, Intel Xeon).", "r²SCAN+rVV10 single point of a capacitor in VASP, with Bader charges by critic2, 3 runs (68 atoms): 422 to 491 s each on 32 vCPUs (AMD EPYC).", "PBEsol, LDA, RPBE single points of a capacitor in VASP, 3 runs (68 atoms): 326 to 524 s each on 32 vCPUs (AMD EPYC).", "PBEsol single point of a capacitor in VASP, 3 runs (68 atoms): 313 to 540 s each on 32 vCPUs (AMD EPYC).", "r²SCAN+rVV10 single point of a capacitor with spin in VASP, 3 runs (68 atoms): 761 to 1,634 s each on 32 vCPUs (AMD EPYC, Intel Xeon).", "TASK single point of a capacitor in VASP, 3 runs (68 atoms): 407 to 653 s each on 32 vCPUs (AMD EPYC).", "r²SCAN+rVV10 band edges and Berry phase of a crystal that repeats the film's middle in VASP, 3 runs (12 atoms): 98 to 129 s each on 32 vCPUs (AMD EPYC, Intel Xeon)."]}